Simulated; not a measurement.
{"formula": "C4N4S3", "space_group": "Pbcn", "property": "electric field gradients and quadrupole couplings", "method": {"name": "r²SCAN+rVV10", "program": "dft", "known_error": "In our tests on 74 crystals, 83 quadrupole couplings of various elements lay typically 10% from the measured ones, and within 25% four times in five, though small ones can be far off."}, "notes": ["The gradients are for atoms at rest. Vzz is the tensor's principal value of largest size. A coupling is the size of eQVzz/h, for the isotope's tabulated quadrupole moment Q (Stone, IAEA, INDC(NDS)-0833, 2021). A site's number counts its element's sites in the structure's order.", "The remaining notes are on the crystal's structure and ground state.", "In a crystal of molecules, the gap in r²SCAN+rVV10 was typically 35 to 45% narrower than by G₀W₀ in our tests."], "caution": "Some of these results are doubtful; see the notes after them.", "values": {"sites": {"C1": {"Vzz_1e21_V_per_m2": 0.89, "asymmetry": 0.85}, "C2": {"Vzz_1e21_V_per_m2": -2.99, "asymmetry": 0.03}, "N1": {"Vzz_1e21_V_per_m2": 6.91, "asymmetry": 0.87, "Vzz_axis": "at 23° to its shortest bond (to S)", "isotope": "14N", "quadrupole_coupling_size_MHz": 3.42, "highest_NQR_line_MHz": 3.3}, "N2": {"Vzz_1e21_V_per_m2": -8.12, "asymmetry": 0.34, "Vzz_axis": "towards a neighbouring C", "isotope": "14N", "quadrupole_coupling_size_MHz": 4.01, "highest_NQR_line_MHz": 3.35}, "S1": {"Vzz_1e21_V_per_m2": 19.5, "asymmetry": 0.25, "isotope": "33S", "quadrupole_coupling_size_MHz": 32.7, "highest_NQR_line_MHz": 16.5}, "S2": {"Vzz_1e21_V_per_m2": 21.1, "asymmetry": 0.55, "isotope": "33S", "quadrupole_coupling_size_MHz": 35.4, "highest_NQR_line_MHz": 18.6}}}, "structure": {"cell": {"a": 3.774, "b": 16.702, "c": 10.761}, "sites": [["C", "8d", 0.0888, 0.086, 0.193], ["C", "8d", 0.1835, 0.0105, 0.1425], ["N", "8d", 0.164, 0.2482, 0.1389], ["N", "8d", 0.231, 0.4493, 0.1017], ["S", "4c", 0, 0.2959, 0.25], ["S", "8d", 0.2355, 0.1593, 0.0935]], "relaxed_in": "r²SCAN+rVV10", "starting_structure": "a measured one from the Crystallography Open Database"}, "ground_state": {"method": "r²SCAN+rVV10", "program": "dft", "energy_above_hull_meV_per_atom": 564, "magnetic_order": "none"}, "notes_on_the_results": {"notes": ["By Löwdin's projections, N1's p orbital along the axis of Vzz holds 1.14 electrons, and the two across it 1.53 each on average; N2's p orbital along the axis of Vzz holds 1.49 electrons, and the two across it 1.09 each on average. These counts move charge from anions to cations, so they compare only between sites with like neighbours, and to about 0.03 electron. In our tests such counts followed large changes of a gradient, but not always those of about 10%.", "Where the asymmetry is near 1, Vzz's sign and axis say little.", "The remaining notes are on the crystal's structure and ground state.", "Its volume ends 5% smaller than in the measured structure from which it began. The calculation leaves out thermal and zero-point expansion."]}, "run_times": {"this_property": ["r²SCAN+rVV10 single point with electric field gradients (44 atoms, 60 k-points): 17 s on 16 vCPUs (Intel Xeon).", "r²SCAN+rVV10 single point (44 atoms, 60 k-points): 27 s on 16 vCPUs (Intel Xeon).", "Together these used 12 vCPU-minutes."]}}